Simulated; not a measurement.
{"formula": "Ru2HfSi", "space_group": "Fm-3m", "property": "vacancy", "of": {"defect": "Si vacancy", "charge": 0}, "method": {"name": "r²SCAN supercell, relaxed in a fixed cell", "program": "dft", "known_error": "In 25 pure metals the vacancy's energy was 0.3 eV from the measured one on average and up to 1.1 eV off, and five vacancies other than O's in compounds with a gap were 0.2 to 1.1 eV too low; no alloy or metallic compound was checked, and of magnetic compounds only two oxides, whose O vacancies were 0.3 and 0.9 eV too high."}, "notes": ["Only the neutral defect was calculated, though in a crystal with a gap a charged one may cost less.", "The values leave out spin–orbit coupling.", "The remaining notes are on the crystal's structure and ground state.", "In an intermetallic compound, boride, carbide or silicide of a transition metal, the gap in r²SCAN can be too wide as well as too narrow."], "values": {"formation_energy_with_its_atom_put_in_its_element_eV": null, "element_as": null, "change_of_net_moment_muB": null}, "structure": {"cell": {"a": 6.146}, "sites": [["Ru", "8c", 0.25, 0.25, 0.25], ["Hf", "4a", 0, 0, 0], ["Si", "4b", 0.5, 0.5, 0.5]], "relaxed_in": "r²SCAN", "starting_structure": "a calculated one from the Open Quantum Materials Database"}, "ground_state": {"method": "r²SCAN", "program": "dft", "energy_above_hull_meV_per_atom": 0, "magnetic_order": "none"}, "notes_on_the_results": {"notes": ["Its energy isn't settled. The electrons or holes that it frees crowd the bands of so small a supercell, which can make its energy far too high. In a supercell of 64 atoms that repeats every 10.6 Å, the calculation gave 3.02 eV for the vacancy, against Si (space group Fd-3m). That is after 2.51 eV was taken off, by an estimate, for electrons or holes that crowd the bands. A lone vacancy's energy in this crystal may be very different, so nothing here counts as a value. A learned potential (PET-OMat) gave DFT its first guess."]}, "run_times": {"this_property": ["The learned potential PET-OMat, relaxations of a supercell with a vacancy (63 atoms, 1 defect position): 24 s on 16 vCPUs (Intel Xeon).", "r²SCAN relaxation in a fixed cell, 4 runs (3×3×3 k-mesh): from 16 s (64 atoms, 4 steps) to 2.3 min (63 atoms, spin-polarised, 6 steps) on 16 vCPUs (Intel Xeon), summing to 4.3 min.", "r²SCAN single point, 7 runs (63 atoms): from 21 s (4×4×4 k-mesh) to 1.8 min (3×3×3 k-mesh, spin-polarised) on 16 vCPUs, summing to 6.2 min.", "r²SCAN single point, 2 runs (4 atoms): 3 s (432 k-points) and 4 s (1,024 k-points) on 4 vCPUs (Intel Xeon).", "Together these used 2.9 vCPU-hours.", "Its runs, timed or not, include those on the perfect crystal, but not any shared ones behind its element's energy."]}}